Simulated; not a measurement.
{"formula": "TbTaO4", "space_group": "C2/c", "property": "point defect", "of": {"defect": "Ta on Tb's site"}, "method": {"name": "r²SCAN supercell at one k-point, searched from several starting structures in PBEsol, relaxed in VASP, given its energies by single points in our DFT code, corrected for its size, and set against HSE06's band edges", "program": "VASP 6.6.1 for the supercells' structures, with our DFT code for their energies, our DFT code for the band edges and the permittivity, and pydefect 0.10.1 for the correction", "known_error": "This sort of defect wasn't checked systematically, but donors' levels deeper than 0.1 eV were 0.4 eV from measured ones on average, and anion vacancies' 0.6 eV; formation energies were 0.5 eV off for Schottky and Frenkel pairs, nearly all in halides, and a like calculation of neutral oxygen vacancies was 0.8 eV off. All those tests but the oxygen vacancies' had VASP's energies for the supercells, and not our DFT code's. The cells weren't relaxed again in our DFT code, which would usually change the energies only slightly. A capture's relaxation and emission peak are more sensitive to that."}, "notes": ["Charges from +2 to −4 were calculated, in a supercell of 60 atoms whose images lie 9.9 Å apart. There, at one mean-value k-point, away from Γ, VASP relaxed 33 defect structures with PBEsol, and then, with r²SCAN, the best at each charge that the defect held. A relaxation stops, often at its first step in the second functional, once it is predicted to gain under 4 meV more in the first or 8 meV in the second, and that gain is counted. One that runs out of steps may have up to 50 meV left. The size correction (after Kumagai and Oba) uses a static permittivity of 13 to 30 by axis.", "The competing phases have Tb only as trivalent, so a real phase with another valence could raise the defect's least cost.", "The remaining notes are on the crystal's structure and ground state.", "Tb is calculated as trivalent, with its 4f electrons held in the core, so their moment and levels are left out. Its PAW file is pslibrary's, regenerated with an added f projector that was set by agreement with VASP.", "Tb's filled 4f level can really lie above the anions' bands, and narrow the gap greatly.", "The gap in r²SCAN is usually too narrow, unless a real 4f level lies inside it.", "The ground state's values with spin–orbit coupling are our DFT code's without it, plus the changes that VASP finds in r²SCAN, since our DFT code can't add it with our PAW files that hold 4f electrons in the core."], "caution": "Some of these results are doubtful; see the notes after them.", "values": {"host_band_gap_eV": 5.71, "stable_charges": [2, 1, 0, -1], "further_charges_may_be_stable": true, "transition_levels": [{"charges": "+2/+1", "above_valence_band_eV": 3.98, "below_conduction_band_eV": 1.73}, {"charges": "+1/0", "above_valence_band_eV": 4.89, "below_conduction_band_eV": 0.82}, {"charges": "0/-1", "above_valence_band_eV": 5.24, "below_conduction_band_eV": 0.46}], "formation_energy_with_fermi_level_at_valence_band_top_eV": {"+2": -6.63, "+1": -2.65, "0": 2.24, "-1": 7.49}, "formation_energy_with_fermi_level_in_mid_gap_eV": -0.92, "growth_for_these_energies": {"favours_the_defect": "most", "chemical_potentials_from_elements_at_0_K_eV": {"Ta": -0.07, "Tb": -4.1}, "in_equilibrium_with": ["solid TbTa₃O₉ (structure by analogy)", "solid Ta₄O₅ (structure by analogy)"]}, "opposite_growth": {"chemical_potentials_from_elements_at_0_K_eV": {"Ta": -8.91, "Tb": -8.13}, "in_equilibrium_with": ["O₂ gas at 1000 K and 1 bar", "solid Tb₃TaO₇ from the Materials Project"], "adds_to_formation_energy_eV": 4.81}, "unpaired_electrons_outside_4f_shells": {"+2": 0, "+1": 1, "0": null, "-1": null}, "capture_of_a_carrier": {"charge_before": 1, "captures": "hole", "zero_phonon_line_eV": 3.98, "relaxation_energy_eV": 0.94, "mean_phonon_energy_meV": 72, "huang_rhys_factor": 12.9, "classical_barrier_to_nonradiative_capture_eV": 2.47, "emission_peak_if_radiative_eV": 3.04, "emission_width_at_300_K_eV": 0.65}}, "structure": {"cell": {"a": 7.01, "b": 10.995, "c": 5.07, "beta": 130.61}, "sites": [["Tb", "4e", 0, 0.1313, 0.25], ["Ta", "4e", 0, 0.6017, 0.25], ["O", "8f", 0.1564, 0.2905, 0.6602], ["O", "8f", 0.2421, 0.4686, 0.21]], "relaxed_in": "r²SCAN", "starting_structure": "a calculated one from the Materials Project"}, "ground_state": {"method": "r²SCAN", "program": "our DFT code", "energy_above_hull_meV_per_atom": 0, "magnetic_order_without_4f_moments": "none"}, "notes_on_the_results": {"notes": ["Aligned by the mean electrostatic potential, HSE06's valence-band top lies 0.71 eV below r²SCAN's, and its conduction-band bottom 0.35 eV above r²SCAN's, whose gap is 4.64 eV with the supercell's settings. These values leave out spin–orbit coupling, which narrows the ground state's gap by 0.04 eV. The 4f electrons of Tb are held in the core, so any band edge, level or trapping that they would bring is left out. Unless it is said below, a deep level stays put while those edges move, so its depth changes by that edge's shift.", "The formation energies and levels are from single points in our DFT code with r²SCAN, at the same k-point, on the structures that VASP relaxed: the perfect cell's and the defect's at charges of +2, +1, 0, −1, −2, −3 and −4. The elements' energies are our DFT code's too, as the chemical potentials are. The structures, the spins, the orbitals that decide which states count and the relaxation that follows a capture are VASP's. So are r²SCAN's own gap and band edges above, and the energy by which the perfect crystal traps a carrier, which therefore compares only roughly with the energies here. Our DFT code holds the 4f electrons of Tb in the core too, with an f projector that was set by agreement with VASP.", "It isn't clear whether one of its orbitals shifts with a band edge from r²SCAN to HSE06, which leaves its level (−1/−2) and its level (−2/−3) unsettled.", "At a charge of +2, it has 8 O at 2.04 to 2.33 Å, where Tb had 8 O at 2.31 to 2.46 Å. At a charge of +1, with one unpaired electron and 85% of the atoms' spin on one Ta, it has 8 O at 2.14 to 2.32 Å, where Tb had 8 O at 2.31 to 2.46 Å. At a charge of 0, with two unpaired electrons and 71% of the atoms' spin on one Ta, it has 8 O at 2.14 to 2.60 Å, where Tb had 8 O at 2.31 to 2.46 Å. At a charge of −1, with one unpaired electron and 82% of the atoms' spin on three Ta, it has 7 O at 2.04 to 2.30 Å, where Tb had 8 O at 2.31 to 2.46 Å (of which 1 O is now 2.73 Å away). At a charge of −2, with two unpaired electrons and 82% of the atoms' spin on four Ta, it has 7 O at 2.05 to 2.29 Å, where Tb had 8 O at 2.31 to 2.46 Å (of which 1 O is now 2.73 Å away).", "At a charge of +1 the defect can capture a hole from the valence-band top, which frees 3.98 eV. The atoms then move, by 2.0 amu^½ Å in mass-weighted distance, and give 0.94 eV to phonons, so the emission peaks at 3.04 eV. Of that relaxation, 0.42 eV is the correction for the cell's size, mostly for the ions' polarisation beyond it. The motion and its forces are only those within the cell. By the forces that set off that motion, the phonons' mean energy is 72 meV, and so the Huang–Rhys factor is 13. That makes the band 0.61 eV wide at half its height in the cold, and 0.65 eV at 300 K. The two states' parabolas cross 2.5 eV up, which is the classical barrier to capture without light. Any error in HSE06's gap passes into these energies. Stiff modes rule the phonons' mean energy, so the Huang–Rhys factor is a lower bound. This isn't the light of a transition within Ta's own d or f shells, which wasn't calculated. The hole is taken from its band's edge, though by this method it first traps itself in this crystal, by 0.45 eV, which would lower the zero-phonon line by as much. In our tests in GaN, this method's emission peaks were 0.15 to 0.9 eV too low.", "Where Ta has a partly filled d or f shell, its levels are less sure, since r²SCAN misplaces such a shell. The spin isn't settled, since with no unpaired electrons the charge of 0 lies only about 0.13 eV higher than with two; and with three unpaired electrons the charge of −1 lies only about 0.12 eV higher than with one.", "At a charge of −2, but for the move of the conduction-band bottom to HSE06's, electrons are bound hardly more deeply than in the perfect crystal, if at all, and may lie on the host. So that charge isn't counted. Whether a charge more negative than −1 is stable isn't known, since that turns on an energy that this method can't give.", "These numbers aren't settled, and are only for information. With the Fermi level at the valence-band top, the formation energy came out at 12.97 eV at a charge of −2, 18.46 eV at −3 and 24.00 eV at −4. Counted from the valence-band top, the runs put the level (−1/−2) at 5.49 eV, the level (−2/−3) at 5.49 eV and the level (−3/−4) at 5.54 eV.", "O₂ is taken as no richer than at 1000 K and 1 bar, and all else is at 0 K. With the Fermi level less than 3.31 eV above the valence-band top its energy is below zero, so it would form until it had pushed the Fermi level back.", "By this method, the last electron at a charge of −1 is bound hardly more deeply, if at all, than one that traps itself in the perfect crystal, which gains 0.62 eV with its self-interaction avoided. So it may belong or pass to the host, and that charge may not be stable. Each charge's spin was chosen at a k-point that splits degenerate levels, and in PBEsol unless another came close there, so a higher one may be the true one. Only the nearest neighbours are listed, so longer bonds may be left out. In such a compound of Ta, HSE06's gap may be too wide as well as too narrow, and the levels' depths err with it. The edges' error also passes into the formation energies of charged states, and of those with a shallow or localised carrier.", "Another form of this crystal is 4 meV per atom lower, so this one may be unstable to a distortion that this supercell can't hold."]}, "run_times": {"this_property": ["Our DFT code, r²SCAN single point (12 atoms, 75 k-points): 6 s on 4 vCPUs (AMD EPYC).", "Our DFT code, HSE06 single point with band energies (12 atoms, 45 k-points, bands at 5 k-points): 50 s on 16 vCPUs (AMD EPYC).", "Our DFT code, r²SCAN single point with band energies (12 atoms, 128 k-points, bands at 4 k-points): 6 s on 4 vCPUs (AMD EPYC).", "Our DFT code, r²SCAN DFPT Γ-point phonons, permittivity and Born charges with their ground state (12 atoms, 75 k-points, 144-point k-mesh for the field's response in a reduced basis, 672-point k-mesh for the sum of the electric susceptibility): 3.7 min on 16 vCPUs (AMD EPYC).", "pydefect, finite-size charge corrections, 36 runs: 2 to 3 s each on 4 vCPUs, summing to 73 s.", "Our DFT code, r²SCAN single point, 8 runs (60 atoms, 1 k-point): from 5 s to 26 s (spin-polarised, charged cell) on 16 vCPUs (Intel Xeon), summing to 2.6 min.", "Its runs, timed or not, include those on the perfect crystal, and any on an element, but not those behind its hull of competing phases."]}}